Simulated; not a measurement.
{"formula": "AgCoF4", "space_group": "Cmmm", "property": "magnetic ground state among collinear orders", "method": {"name": "r²SCAN+U (U = 2.3 eV on Co)", "program": "dft", "known_error": "On oxides and halides with a U in our tests, it told rightly whether a magnet has a net moment or is an antiferromagnet in 158 of 184, missed measured ordered moments by 0.3 μB on average, and gave an order to 10 of 11 that really have none. Its competing phases and elements may have used one too. Put on one zero, their energies agreed within 0.13 meV per atom in nine of ten, but about one magnetic run in fifty ended in another state."}, "notes": ["The moments are spins alone, and a site's is that within a sphere whose radius is about 0.4 of its atom's shortest bond.", "A label such as F1 counts that element's sites, in the structure's order.", "In our tests on five chlorides and bromides, the gap in r²SCAN with a U was up to 1.5 eV too narrow. We have tested no fluoride, whose gap may be several eV too narrow."], "caution": "Some of these results are doubtful; see the notes after them.", "structure": {"cell": {"a": 7.32, "b": 7.334, "c": 3.09}, "sites": [["Ag", "2a", 0, 0, 0], ["Co", "2c", 0.5, 0, 0.5], ["F", "4h", 0.2501, 0, 0.5], ["F", "4i", 0, 0.3268, 0]], "relaxed_in": "r²SCAN+U (U = 2.3 eV on Co)", "starting_structure": "a calculated one, made by putting other elements into a structure from the Materials Project or the Crystallography Open Database and relaxing it with the learned potential PET-OMat"}, "values": {"magnetic_order": "antiferromagnetic", "kind_of_order_is_decided_in_this_method": true, "net_moment_μB_per_formula_unit": 0.0, "site_moments_μB": {"Ag": [0.07, -0.07], "Co": [3.03, -3.03], "F1": [0.16, -0.16], "F2": [0.13, -0.13]}, "list_of_orders": [{"order": "the ground state's order (spins opposed in none of the Co–Co pairs at 3.09 Å and all at 5.18 Å)", "energy_meV_per_magnetic_atom": -7.0}, {"order": "spins opposed in none of the Co–Co pairs at 3.09 Å and half at 5.18 Å", "energy_meV_per_magnetic_atom": -5.7}, {"order": "spins opposed in half of the Co–Co pairs at 3.09 Å and all at 5.18 Å", "energy_meV_per_magnetic_atom": -0.6}, {"order": "parallel spins", "energy_meV_per_magnetic_atom": 0}, {"order": "spins opposed in all of the Co–Co pairs at 3.09 Å and none at 5.18 Å", "energy_meV_per_magnetic_atom": 5.4}]}, "ground_state": {"method": "r²SCAN+U", "program": "dft", "energy_above_hull_meV_per_atom": 27}, "notes_on_the_results": {"notes": ["By their coarse meshes of k-points, the list's energies can be several meV off.", "The crystal lies 27 meV per atom above another structure of this formula, one built by analogy with a form of AgPdF₄, in space group P2_1/c.", "Spins are parallel out to 3.09 Å, and opposed in all of the Co–Co pairs at 5.18 Å and in all at 6.03 Å. The spins form alternating (010) layers, 3.7 Å apart.", "This is the lowest state found from nine collinear starts. The list's distances and energies, per Co, are from rougher runs with fewer k-points, on the structure relaxed from parallel spins. With the full k-points, and relaxed only where that promised a gain, this state lies 7.0 meV per Co below parallel spins. Relaxing this order promised next to no gain, so its structure is the one to which the parallel start relaxed. The list leaves out further states, from +2.3 up.", "The electrons with a U may settle in several states, and this is the lowest that a search found in this cell."]}}